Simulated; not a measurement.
{"defect": "a vacancy of P", "place": "2.0 Å into the InP from interface 2, the lower cation-terminated (001) face of InP under HfO₂", "stack": "HfO₂ on In-terminated InP(001)", "series": ["the P vacancy in a stack of HfO₂ on In-terminated InP(001), by its depth at interface 2, the lower cation-terminated (001) face of InP under HfO₂"], "model": "The clean cell has 221 atoms and is 11.8 × 11.8 Å in the plane. It repeats 16 Å of InP and 12 Å of amorphous HfO₂, with no vacuum. The cell is a periodic stack of 16 Å of InP(001), at its own r²SCAN lattice in the plane, and 12 Å of amorphous HfO₂, of about 9.7 g/cm³. The channel's two faces have 36 In–O and 2 In–H bonds. Two of the crystal's own bonds beside them have opened. The film has just enough oxygen to close every shell. The learned potentials NEP89 and PET-MAD melted the film and cooled it over about 160 ps, with restraints that kept the faces' chosen bonds, the layers and a small dipole, and kept it from crystallising. It was chosen from several such quenches for a clean gap and a weak field in the channel, in r²SCAN. r²SCAN made and undid 24 defects in it, to let it settle, and relaxed its atoms and its period. A real interface has many local structures, and this is only one model.", "method": "Plane-wave PAW DFT in our DFT code, with waves that fade out about a cutoff of 510 eV and end at 561, the one k-point (¼, ¼, ¼) and 0.01 eV of Gaussian smearing. The meta-GGA r²SCAN and the screened hybrid HSE06 each relaxed all the atoms, at a fixed lattice. The learned potential PET-MAD, which knows no charge, relaxed 70 starts near this site and proposed 18 forms. Rough neutral single points, and then the relaxed states' orbitals, suggested which charges could be stable with the Fermi level between about -1.5 and 2.9 eV on HSE06's scale below. No charge past ±4 was tried, nor past ±2 in a cell that differs from the clean one only by an O atom or an added H. r²SCAN relaxed the likeliest forms, and some that were built by rule, with the charge +3, +2, +1, 0, −1, −2, −3 or −4. In each charge that it held, it also relaxed any new form among the lowest two that another learned potential found from those forms and 32 or more distortions. That search had two rounds, whose starts and forms are counted together, repeats included. The second had more and other distortions, and handed up to twice as many forms to r²SCAN. HSE06 relaxed the lowest of them and further starts, with the charge +3, +2, +1, 0, −1, −2, −3 or −4. Each charge's lowest state was then solved again, in every functional, with a free spin and a search for lower electronic states. A charge counts only if it stays at the defect. Its periodic images are removed by this study's own solution of Komsa and Pasquarello's model, with a Gaussian charge and a fitted dipole between layers of calculated permittivity, lined up at the far atoms. As a check, HSE06 relaxed each state again in a cell of twice the area, without that search. A layer's band edges are calculated apart, in the same functional on a k-mesh, and lined up by the potential at its inner atoms. They are the bulk material's, and lack a thin layer's confinement, though a monolayer's are those of the lone sheet. A crystal's have r²SCAN's shift from spin–orbit coupling, which nothing else has, and a glass's lie in the tails of its bands. No energy has vibrations or temperature.", "known_errors": "Against 10 measured levels of dangling bonds at Si and SiC under SiO₂, HSE06 was 0.58 eV off on average (28% of the gap). That failed our check, as it did no better between like cases than predicting no change. On Si its +1/0 levels were on average 0.31 eV too low (28%), and its 0/−1 levels 0.13 eV too high (12%). On SiC those of a C adatom over a second-layer C, which may not be the measured centre, were 2.01 eV too high (62%). Against 46 measured levels of main-group defects in bulk crystals, placed in the middle of such stacks' channels, HSE06 gave a value for 43, and was 0.13 eV off on average (7% of the gap). That missed our marks, but beat predicting no change between like cases. Against 24 measured levels of transition metals placed likewise, HSE06 was 0.18 eV off on average (13% of the gap). That passed our check. Against 9 measured levels in insulators, which are less surely assigned, HSE06 gave a value for 7, and was 0.54 eV off on average (8% of the insulator's calculated gap), mostly too low. That missed our marks, but beat predicting no change between like cases. Against 36 measured valence offsets at insulators, HSE06 was 0.73 eV off on average (36% of their size), mostly too low. That missed our marks, but beat predicting no change between like cases. HSE06's isotropic hyperfine couplings were a median of 22% from 9 measured ones. That missed our marks, but beat predicting no change between like cases. This stack's HSE06 barrier for holes from InP into amorphous HfO₂, as a mean over its interfaces, is 0.15 eV (8%) under one laboratory's measurement. This stack's HSE06 barrier for electrons from the valence edge of InP into amorphous HfO₂, as a mean over its interfaces, is 0.01 eV (0%) over one laboratory's measurement. A 4×4 k-mesh moved r²SCAN's formation energies of seven defects by up to 0.03 eV (about 1%) in a stack on Si that is 12 Å wide, and a Si vacancy's by 0.18 eV (about 5%) in one of 11 Å. The search for forms had one round unless the method says two, and it can miss a lower one, above all in a glass. After one round, a harder search put some charge over 0.1 eV lower in r²SCAN in 18 of 70 random defects, by 0.55 eV on average (19% of those formation energies) and up to 1.3. After two, a third round did so in 8 of 50 others, by 0.47 eV on average (23% of those formation energies) and up to 1.0. A state with fewer than two unpaired electrons had our DFT code's light search for lower electronic states, and its standard one lowered none of 180 such states. In 139 defects, VASP's r²SCAN levels on the same structures differed by 0.02 eV on average (0.8% of the first layer's HSE06 gap).", "notes": ["In HSE06's charge −3 a neighbouring In has moved into the vacant site and left its own, which makes another defect. So a level between such a charge and another joins two different defects.", "In HSE06 these atoms have left their sites in the clean stack, by up to 1.7 Å: in charge −4, In23. The energies and levels of such a charge include that rearrangement.", "In HSE06's charge 0 and −1 the stack has rebonded well beyond the defect, and an atom over 5 Å away has moved by over 1 Å. Its energy and levels include that rearrangement.", "A cell of twice the area moves HSE06's energy of charge −3 by +0.23 eV and −4 by +0.16 eV, so the values aren't converged to better than that.", "At a level outside the gap of InP, one of the two charges would in time give its carrier to those bands. It stays at the defect here, since this thin cell's gap is wider or its own atoms hold it."], "conventions": "Edges, levels and orbitals count from each functional's own valence edge of InP, where that layer comes nearest to the defect. A formation energy has the Fermi level there, and exchanges atoms with black P. A solid element has its r²SCAN structure, a dense k-mesh, and no spin unless it's Cr, Mn, Fe, Co or Ni. Atoms keep their numbers in the clean stack. The near atoms' places count from the defect's centre, with z across the layers. Each is at its periodic image nearest that, so a bond may cross the cell's edge. An IAO charge is an atom's charge in our DFT code's intrinsic atomic orbitals. A distortion includes any shift of whole layers against each other, which so small a cell can exaggerate.", "the_site_in_the_clean_stack_in_HSE06": {"atoms": [{"atom": "P12", "bonds_angstrom": ["In 2.545", "In 2.575", "In 2.595", "In 2.608"], "bond_angles_degrees": [95.8, 104.4, 106.4, 112.0, 117.2, 119.8], "iao_charge": -0.32}], "distances_between_its_neighbours_angstrom": [3.82, 4.05, 4.14, 4.26, 4.44, 4.48]}, "band_edges_eV": {"HSE06": {"InP": {"valence": 0.0, "conduction": 1.32}, "amorphous HfO₂": {"valence": -1.53, "conduction": 4.02}}, "HISS": {"InP": {"valence": 0.0, "conduction": 1.7}, "amorphous HfO₂": {"valence": -1.91, "conduction": 4.44}}, "TASK": {"InP": {"valence": 0.0, "conduction": 1.78}, "amorphous HfO₂": {"valence": -1.13, "conduction": 4.19}}, "r²SCAN": {"InP": {"valence": 0.0, "conduction": 1.0}, "amorphous HfO₂": {"valence": -1.09, "conduction": 3.35}}, "G₀W₀ from HSE06, in the bulk crystal, on HSE06's scale, with no like correction to the defect's levels": {"known_error": "G₀W₀'s edges aren't shown to be better than the hybrids'. It has no vertex terms or vibrations, its gap of Si is 1.41 eV, or 26% over the 1.12 measured at room temperature, and a start from r²SCAN made seven crystals' gaps 6 to 15% narrower.", "InP": {"valence": -0.57, "conduction": 0.9}}}, "lowest held charges as the Fermi level rises through the gap of InP": {"HSE06": ["+3", "+1", "0", "−1"], "HISS": ["+3", "+1", "0", "−1"], "TASK": ["+3", "+1", "0", "−1", "−3"], "r²SCAN": ["+3", "+1", "0", "−1"]}, "charge_transition_levels": [{"charges": "+3/+2", "eV": {"HSE06": 0.63, "HISS": 0.85, "TASK": 0.4, "r²SCAN": 0.28}, "against InP": {"in the gap": ["HSE06", "HISS", "TASK", "r²SCAN"]}, "in_HSE06": {"both_charges_can_be_the_lowest": false, "mass_weighted_distortion_angstrom_root_u": 7.6, "from the edges of InP, eV": {"over_valence": 0.63, "under_conduction": 0.69}, "from the edges of amorphous HfO₂, eV": {"over_valence": 2.16, "under_conduction": 3.39}, "at the fixed atoms of charge +3": {"vertical_level_eV": 1.18, "relaxation_energy_eV": 0.55}, "at the fixed atoms of charge +2": {"vertical_level_eV": -0.02, "relaxation_energy_eV": 0.65}, "eV in a cell of twice the area": 0.62}}, {"charges": "+3/+1", "eV": {"HSE06": 0.44, "HISS": 0.68, "TASK": 0.17, "r²SCAN": 0.12}, "against InP": {"in the gap": ["HSE06", "HISS", "TASK", "r²SCAN"]}, "in_HSE06": {"both_charges_can_be_the_lowest": true, "mass_weighted_distortion_angstrom_root_u": 16.7, "from the edges of InP, eV": {"over_valence": 0.44, "under_conduction": 0.88}, "from the edges of amorphous HfO₂, eV": {"over_valence": 1.98, "under_conduction": 3.58}, "eV in a cell of twice the area": 0.43}}, {"charges": "+2/+1", "eV": {"HSE06": 0.26, "HISS": 0.5, "TASK": -0.06, "r²SCAN": -0.04}, "against InP": {"in the gap": ["HSE06", "HISS"], "under the valence edge": ["TASK", "r²SCAN"]}, "in_HSE06": {"both_charges_can_be_the_lowest": false, "mass_weighted_distortion_angstrom_root_u": 9.3, "that without the shift of the whole InP against the rest": 8.4, "from the edges of InP, eV": {"over_valence": 0.26, "under_conduction": 1.06}, "from the edges of amorphous HfO₂, eV": {"over_valence": 1.79, "under_conduction": 3.76}, "at the fixed atoms of charge +2": {"vertical_level_eV": 0.96, "relaxation_energy_eV": 0.7}, "at the fixed atoms of charge +1": {"vertical_level_eV": -0.29, "relaxation_energy_eV": 0.54}, "eV in a cell of twice the area": 0.24}}, {"charges": "+1/0", "eV": {"HSE06": 1.15, "HISS": 1.35, "TASK": 0.96, "r²SCAN": 0.86}, "against InP": {"in the gap": ["HSE06", "HISS", "TASK", "r²SCAN"]}, "in_HSE06": {"both_charges_can_be_the_lowest": true, "mass_weighted_distortion_angstrom_root_u": 12.7, "note": "The two charges differ in their bonds, so the distortion and any relaxation energy include that rebonding, which may have a barrier.", "from the edges of InP, eV": {"over_valence": 1.15, "under_conduction": 0.17}, "from the edges of amorphous HfO₂, eV": {"over_valence": 2.69, "under_conduction": 2.87}, "at the fixed atoms of charge +1": {"vertical_level_eV": 1.74, "relaxation_energy_eV": 0.58}, "at the fixed atoms of charge 0": {"vertical_level_eV": 0.55, "relaxation_energy_eV": 0.6}, "eV in a cell of twice the area": 1.22}}, {"charges": "0/−1", "eV": {"HSE06": 1.18, "HISS": 1.45, "TASK": 1.15, "r²SCAN": 0.93}, "against InP": {"in the gap": ["HSE06", "HISS", "TASK", "r²SCAN"]}, "in_HSE06": {"both_charges_can_be_the_lowest": true, "mass_weighted_distortion_angstrom_root_u": 4.7, "from the edges of InP, eV": {"over_valence": 1.18, "under_conduction": 0.14}, "from the edges of amorphous HfO₂, eV": {"over_valence": 2.72, "under_conduction": 2.84}, "at the fixed atoms of charge 0": {"vertical_level_eV": 1.66, "relaxation_energy_eV": 0.47}, "at the fixed atoms of charge −1": {"vertical_level_eV": 0.72, "relaxation_energy_eV": 0.46}, "eV in a cell of twice the area": 1.15}}, {"charges": "−1/−2", "eV": {"HSE06": 1.82, "HISS": 2.18, "TASK": 1.71, "r²SCAN": 1.43}, "against InP": {"over the conduction edge": ["HSE06", "HISS", "r²SCAN"], "in the gap": ["TASK"]}, "in_HSE06": {"both_charges_can_be_the_lowest": false, "mass_weighted_distortion_angstrom_root_u": 17.1, "that without the shift of the whole InP against the rest": 12.0, "note": "The two charges differ in their bonds, so the distortion and any relaxation energy include that rebonding, which may have a barrier.", "from the edges of InP, eV": {"over_valence": 1.82, "under_conduction": -0.49}, "from the edges of amorphous HfO₂, eV": {"over_valence": 3.35, "under_conduction": 2.2}, "at the fixed atoms of charge −2": {"vertical_level_eV": 1.37, "relaxation_energy_eV": 0.45}, "eV in a cell of twice the area": 1.67}}, {"charges": "−1/−3", "eV": {"HSE06": 1.7, "HISS": 1.93, "TASK": 1.62, "r²SCAN": 1.38}, "against InP": {"over the conduction edge": ["HSE06", "HISS", "r²SCAN"], "in the gap": ["TASK"]}, "in_HSE06": {"both_charges_can_be_the_lowest": true, "mass_weighted_distortion_angstrom_root_u": 33.6, "that without the shift of the whole InP against the rest": 28.4, "note": "The two charges differ in their bonds, so the distortion and any relaxation energy include that rebonding, which may have a barrier.", "from the edges of InP, eV": {"over_valence": 1.7, "under_conduction": -0.37}, "from the edges of amorphous HfO₂, eV": {"over_valence": 3.23, "under_conduction": 2.33}, "eV in a cell of twice the area": 1.76}}, {"charges": "−2/−3", "eV": {"HSE06": 1.57, "HISS": 1.68, "TASK": 1.54, "r²SCAN": 1.34}, "against InP": {"over the conduction edge": ["HSE06", "r²SCAN"], "in the gap": ["HISS", "TASK"]}, "in_HSE06": {"both_charges_can_be_the_lowest": false, "mass_weighted_distortion_angstrom_root_u": 27.1, "note": "The two charges differ in their bonds, so the distortion and any relaxation energy include that rebonding, which may have a barrier.", "from the edges of InP, eV": {"over_valence": 1.57, "under_conduction": -0.25}, "from the edges of amorphous HfO₂, eV": {"over_valence": 3.11, "under_conduction": 2.45}, "at the fixed atoms of charge −2": {"vertical_level_eV": 2.09}, "at the fixed atoms of charge −3": {"vertical_level_eV": 0.87, "relaxation_energy_eV": 0.71}, "eV in a cell of twice the area": 1.86}}, {"charges": "−3/−4", "eV": {"HSE06": 2.24, "HISS": 2.62, "TASK": 2.22, "r²SCAN": 1.91}, "against InP": {"over the conduction edge": ["HSE06", "HISS", "TASK", "r²SCAN"]}, "in_HSE06": {"both_charges_can_be_the_lowest": true, "mass_weighted_distortion_angstrom_root_u": 7.2, "from the edges of InP, eV": {"over_valence": 2.24, "under_conduction": -0.91}, "from the edges of amorphous HfO₂, eV": {"over_valence": 3.77, "under_conduction": 1.79}, "at the fixed atoms of charge −4": {"vertical_level_eV": 1.9, "relaxation_energy_eV": 0.34}, "eV in a cell of twice the area": 2.17}}], "U = E(q+1) + E(q−1) − 2E(q), in eV, by q": {"+2": {"HSE06": -0.37, "HISS": -0.35, "TASK": -0.46, "r²SCAN": -0.32}, "+1": {"HSE06": 0.9, "HISS": 0.84, "TASK": 1.03, "r²SCAN": 0.9}, "0": {"HSE06": 0.03, "HISS": 0.1, "TASK": 0.18, "r²SCAN": 0.06}, "−1": {"HSE06": 0.63, "HISS": 0.73, "TASK": 0.56, "r²SCAN": 0.5}, "−2": {"HSE06": -0.24, "HISS": -0.5, "TASK": -0.17, "r²SCAN": -0.09}, "−3": {"HSE06": 0.66, "HISS": 0.94, "TASK": 0.69, "r²SCAN": 0.57}}, "charge_states": [{"charge": "+3", "formation_energy_eV": {"HSE06": 0.67, "HISS": 0.34, "r²SCAN": 1.6}, "in_HSE06": {"net_spin_moment_mu_B": 0, "atoms": [{"atom": "In7", "bonds_angstrom": {"O111": 2.057, "O102": 2.132, "O190": 2.199, "P15": 2.558}, "bond_angles_degrees": [76.5, 83.8, 99.3, 114.6, 115.6, 144.5], "iao_charge": 0.96, "iao_charge_in_the_clean_stack": 0.8}, {"atom": "In20", "bonds_angstrom": {"P27": 2.446, "P11": 2.467, "P28": 2.47}, "bond_angles_degrees": [112.2, 117.2, 126.7], "iao_charge": 0.43, "iao_charge_in_the_clean_stack": 0.31}, {"atom": "In23", "bonds_angstrom": {"P31": 2.499, "P26": 2.507, "P13": 2.521}, "bond_angles_degrees": [111.4, 121.0, 123.0], "iao_charge": 0.44, "iao_charge_in_the_clean_stack": 0.35}, {"atom": "In4", "bonds_angstrom": {"O101": 2.059, "O108": 2.073, "O154": 2.184, "O190": 2.26, "P9": 2.893}, "iao_charge": 1.06, "iao_charge_in_the_clean_stack": 0.95}, {"atom": "O141", "bonds_angstrom": {"Hf143": 2.093, "Hf205": 2.109, "In1": 2.264, "Hf184": 2.285}, "bond_angles_degrees": [91.7, 93.5, 100.7, 102.0, 126.9, 132.3], "iao_charge": -0.8, "iao_charge_in_the_clean_stack": -0.78}, {"atom": "Hf219", "bonds_angstrom": {"O175": 2.017, "O147": 2.048, "O114": 2.067, "O167": 2.159, "O106": 2.187, "O182": 2.267, "O116": 2.348}, "iao_charge": 1.54, "iao_charge_in_the_clean_stack": 1.54}, {"atom": "O167", "bonds_angstrom": {"Hf205": 1.995, "Hf130": 2.08, "Hf219": 2.159}, "bond_angles_degrees": [104.5, 109.3, 137.8], "iao_charge": -0.73, "iao_charge_in_the_clean_stack": -0.75}, {"atom": "Hf197", "bonds_angstrom": {"O122": 1.924, "O121": 2.082, "O193": 2.091, "O120": 2.188, "O109": 2.258, "O134": 2.37}, "iao_charge": 1.58, "iao_charge_in_the_clean_stack": 1.58}], "distances_across_the_defect_angstrom": {"In7–In4": 3.88, "In7–In20": 4.84, "In7–In23": 4.97, "In20–In23": 5.13, "In20–In4": 5.24, "In23–In4": 5.27}, "new_bonds_angstrom": {"In1–O141": 2.26, "In7–O190": 2.2}, "broken_bonds_angstrom": {"O141–Hf219": 3.05, "O167–Hf197": 2.88}, "largest_move_of_a_host_atom_angstrom": {"within 5 Å": 0.72, "beyond": 0.54}, "localised_orbitals": [{"eV": 1.12, "spin": "both", "filling": 0.0, "share_on_the_near_atoms": 0.75, "largest_shares": {"In7": 0.15, "In23": 0.11, "In20": 0.11, "O190": 0.08}}, {"eV": 1.6, "spin": "both", "filling": 0.0, "share_on_the_near_atoms": 0.43, "largest_shares": {"In20": 0.07, "In4": 0.06, "In23": 0.06, "In7": 0.04}}, {"eV": 1.73, "spin": "both", "filling": 0.0, "share_on_the_near_atoms": 0.51, "largest_shares": {"In7": 0.1, "In23": 0.08, "In4": 0.06, "P15": 0.05}}], "included_correction_for_periodic_images_eV": 0.41, "near_atoms_angstrom": {"O190": [0.76, -0.25, -2.53], "In7": [1.34, 1.67, -1.65], "In4": [-1.29, -1.13, -2.2], "In20": [-1.6, 1.7, 2.2], "In23": [2.08, -1.85, 1.78], "P9": [-2.5, -2.65, -0.06], "O102": [-0.1, 3.23, -1.89], "O101": [-2.99, 0.0, -2.47], "P11": [-2.87, 2.77, 0.37], "P15": [2.89, 2.81, 0.04], "P26": [0.23, -2.91, 3.1], "O108": [-0.84, -3.01, -2.95], "P27": [-2.85, -0.13, 3.24], "P31": [3.17, -0.01, 3.06], "P28": [0.23, 3.01, 3.22], "P13": [3.24, -3.12, -0.07], "O111": [1.58, 2.25, -3.6], "O154": [-1.28, -0.6, -4.32], "O134": [1.89, -3.64, -3.44], "Hf130": [-1.04, -2.57, -5.19], "Hf205": [-1.38, -4.96, -2.9], "In1": [-4.17, -4.32, -1.12], "O106": [-1.85, 4.89, -3.76], "O109": [0.47, -5.84, -3.22], "O141": [-3.46, -4.81, -3.22], "Hf184": [-3.81, 4.77, -2.89], "O120": [1.98, 4.51, -4.66], "O167": [-1.32, -4.6, -4.86], "Hf143": [-4.62, -3.52, -4.38], "O116": [-0.51, 4.3, -5.85], "O121": [0.68, -3.68, -6.29], "Hf197": [1.47, -5.23, -5.14], "O182": [-4.21, 4.53, -4.77], "O122": [3.38, -4.97, -5.19], "Hf219": [-2.46, 5.6, -5.74], "O147": [-2.83, 4.02, -6.99], "O175": [-3.85, -4.83, -6.22], "O114": [-1.21, -5.55, -7.24], "O193": [1.79, -6.08, -7.03]}}, "change of HSE06's formation energy in a cell of twice the area, eV": 0.08, "higher_forms_without_the_electronic_search": {"r²SCAN": [{"eV_higher": 0.84, "net_spin_moment_mu_B": 0, "new_bonds_angstrom": {"In1–O141": 2.22, "In7–O190": 2.29}, "broken_bonds_angstrom": {"P11–In17": 4.79, "O141–Hf219": 3.1, "O167–Hf197": 2.89}}]}}, {"charge": "+2", "formation_energy_eV": {"HSE06": 1.3, "HISS": 1.19, "r²SCAN": 1.87}, "in_HSE06": {"net_spin_moment_mu_B": 1, "atoms": [{"atom": "In7", "bonds_angstrom": {"O111": 2.114, "O102": 2.138, "O190": 2.289, "P15": 2.616}, "bond_angles_degrees": [74.8, 79.1, 98.4, 108.5, 117.8, 143.6], "iao_charge": 0.83, "iao_charge_in_the_clean_stack": 0.8}, {"atom": "In20", "bonds_angstrom": {"P27": 2.503, "P11": 2.504, "P28": 2.52}, "bond_angles_degrees": [104.7, 111.8, 116.7], "iao_charge": 0.27, "iao_charge_in_the_clean_stack": 0.31}, {"atom": "In23", "bonds_angstrom": {"P31": 2.505, "P26": 2.518, "P13": 2.536}, "bond_angles_degrees": [110.9, 118.5, 121.2], "iao_charge": 0.4, "iao_charge_in_the_clean_stack": 0.35}, {"atom": "In4", "bonds_angstrom": {"O101": 2.07, "O108": 2.086, "O154": 2.207, "O190": 2.273, "P9": 2.853}, "iao_charge": 1.02, "iao_charge_in_the_clean_stack": 0.95}, {"atom": "O141", "bonds_angstrom": {"Hf143": 2.086, "Hf205": 2.117, "In1": 2.277, "Hf184": 2.282}, "bond_angles_degrees": [92.1, 93.4, 99.6, 101.6, 127.4, 132.5], "iao_charge": -0.8, "iao_charge_in_the_clean_stack": -0.78}, {"atom": "Hf219", "bonds_angstrom": {"O175": 2.021, "O147": 2.05, "O114": 2.075, "O167": 2.152, "O106": 2.182, "O182": 2.258, "O116": 2.346}, "iao_charge": 1.53, "iao_charge_in_the_clean_stack": 1.54}, {"atom": "O167", "bonds_angstrom": {"Hf205": 1.999, "Hf130": 2.081, "Hf219": 2.152}, "bond_angles_degrees": [104.2, 108.7, 138.7], "iao_charge": -0.73, "iao_charge_in_the_clean_stack": -0.75}, {"atom": "Hf197", "bonds_angstrom": {"O122": 1.924, "O121": 2.083, "O193": 2.091, "O120": 2.214, "O109": 2.227, "O134": 2.385}, "iao_charge": 1.58, "iao_charge_in_the_clean_stack": 1.58}], "distances_across_the_defect_angstrom": {"In7–In4": 3.78, "In7–In20": 4.18, "In20–In23": 4.6, "In7–In23": 4.73, "In20–In4": 4.77, "In23–In4": 5.12}, "new_bonds_angstrom": {"In1–O141": 2.28, "In7–O190": 2.29}, "broken_bonds_angstrom": {"O141–Hf219": 3.03, "O167–Hf197": 2.88}, "largest_move_of_a_host_atom_angstrom": {"within 5 Å": 0.57, "beyond": 0.64}, "hirshfeld_spins": {"In20": 0.24, "In7": 0.17, "P15": 0.08, "In23": 0.07}, "hyperfine_couplings_MHz": [{"atom": "In7", "isotope": "In-115", "isotropic": 859.3, "principal_values": [823.4, 830.5, 924.1]}, {"atom": "In20", "isotope": "In-115", "isotropic": 601.9, "principal_values": [535.1, 536.7, 733.7]}, {"atom": "P15", "isotope": "P-31", "isotropic": 103.7, "principal_values": [72.9, 74.8, 163.3]}, {"atom": "O190", "isotope": "O-17", "isotropic": -51.7, "principal_values": [-64.5, -45.8, -44.8]}], "localised_orbitals": [{"eV": 0.09, "spin": "up", "filling": 1.0, "share_on_the_near_atoms": 0.76, "largest_shares": {"In20": 0.2, "In7": 0.15, "P15": 0.08, "In23": 0.06}}, {"eV": 0.89, "spin": "down", "filling": 0.0, "share_on_the_near_atoms": 0.77, "largest_shares": {"In20": 0.18, "In7": 0.14, "In23": 0.09, "P15": 0.07}}, {"eV": 1.48, "spin": "up", "filling": 0.0, "share_on_the_near_atoms": 0.72, "largest_shares": {"In7": 0.21, "In20": 0.15, "P15": 0.07, "O190": 0.06}}, {"eV": 1.76, "spin": "up", "filling": 0.0, "share_on_the_near_atoms": 0.44, "largest_shares": {"In4": 0.14, "In23": 0.04, "P9": 0.04, "O101": 0.03}}], "included_correction_for_periodic_images_eV": 0.16, "near_atoms_angstrom": {"In7": [1.21, 1.65, -1.53], "In20": [-1.27, 1.5, 1.82], "In4": [-1.29, -1.12, -2.17], "O190": [0.79, -0.32, -2.63], "In23": [2.02, -1.71, 1.69], "P9": [-2.48, -2.63, -0.07], "O102": [-0.12, 3.29, -1.88], "O101": [-2.99, 0.02, -2.47], "P11": [-2.85, 2.8, 0.38], "P15": [2.95, 2.88, -0.01], "P27": [-2.74, -0.05, 3.14], "P26": [0.26, -2.86, 3.08], "O108": [-0.87, -3.0, -2.96], "P28": [0.25, 3.01, 3.14], "P31": [3.2, 0.04, 3.03], "P13": [3.23, -3.06, -0.08], "O111": [1.55, 2.23, -3.54], "O154": [-1.29, -0.6, -4.31], "O134": [1.87, -3.61, -3.44], "Hf130": [-1.05, -2.56, -5.17], "Hf205": [-1.39, -4.96, -2.9], "In1": [-4.15, -4.3, -1.12], "O106": [-1.86, 4.9, -3.75], "O109": [0.47, -5.83, -3.24], "Hf184": [-3.82, 4.77, -2.88], "O120": [1.98, 4.49, -4.64], "O141": [-3.47, -4.82, -3.23], "O167": [-1.34, -4.6, -4.87], "Hf143": [-4.64, -3.52, -4.38], "O116": [-0.51, 4.31, -5.85], "O121": [0.68, -3.68, -6.29], "Hf197": [1.46, -5.23, -5.14], "O182": [-4.22, 4.54, -4.77], "O122": [3.36, -4.97, -5.19], "Hf219": [-2.47, 5.6, -5.73], "O147": [-2.83, 4.02, -6.99], "O175": [-3.86, -4.84, -6.23], "O114": [-1.22, -5.54, -7.24], "O193": [1.78, 5.73, -7.02]}}, "change of HSE06's formation energy in a cell of twice the area, eV": 0.08, "higher_forms_without_the_electronic_search": {"r²SCAN": [{"eV_higher": 0.11, "net_spin_moment_mu_B": 1, "new_bonds_angstrom": {"In1–O141": 2.29, "In3–H110": 1.84, "P9–O101": 1.63, "O162–Hf185": 2.57}, "broken_bonds_angstrom": {"In3–O101": 4.25, "O101–Hf185": 5.0, "O141–Hf219": 3.0}}]}}, {"charge": "+1", "formation_energy_eV": {"HSE06": 1.56, "HISS": 1.7, "r²SCAN": 1.83}, "in_HSE06": {"net_spin_moment_mu_B": 0, "atoms": [{"atom": "In7", "bonds_angstrom": {"O102": 2.142, "O111": 2.219, "O190": 2.419, "P15": 2.667}, "bond_angles_degrees": [72.6, 73.9, 97.6, 101.2, 119.4, 137.8], "iao_charge": 0.73, "iao_charge_in_the_clean_stack": 0.8}, {"atom": "In20", "bonds_angstrom": {"P11": 2.588, "P28": 2.625, "P27": 2.642}, "bond_angles_degrees": [90.7, 99.4, 100.4], "iao_charge": 0.11, "iao_charge_in_the_clean_stack": 0.31}, {"atom": "In23", "bonds_angstrom": {"P31": 2.503, "P26": 2.517, "P13": 2.532}, "bond_angles_degrees": [111.3, 118.0, 121.0], "iao_charge": 0.4, "iao_charge_in_the_clean_stack": 0.35}, {"atom": "In4", "bonds_angstrom": {"O101": 2.081, "O108": 2.097, "O154": 2.221, "O190": 2.262, "P9": 2.797}, "iao_charge": 1.01, "iao_charge_in_the_clean_stack": 0.95}, {"atom": "O141", "bonds_angstrom": {"Hf143": 2.079, "Hf205": 2.123, "Hf184": 2.281, "In1": 2.29}, "bond_angles_degrees": [92.5, 93.3, 98.5, 101.1, 128.2, 132.5], "iao_charge": -0.8, "iao_charge_in_the_clean_stack": -0.78}, {"atom": "Hf219", "bonds_angstrom": {"O175": 2.023, "O147": 2.053, "O114": 2.084, "O167": 2.144, "O106": 2.175, "O182": 2.251, "O116": 2.348}, "iao_charge": 1.53, "iao_charge_in_the_clean_stack": 1.54}, {"atom": "O167", "bonds_angstrom": {"Hf205": 2.002, "Hf130": 2.081, "Hf219": 2.144}, "bond_angles_degrees": [103.9, 108.0, 140.0], "iao_charge": -0.73, "iao_charge_in_the_clean_stack": -0.75}, {"atom": "Hf197", "bonds_angstrom": {"O122": 1.925, "O121": 2.084, "O193": 2.095, "O109": 2.196, "O120": 2.236, "O134": 2.381}, "iao_charge": 1.58, "iao_charge_in_the_clean_stack": 1.58}], "distances_across_the_defect_angstrom": {"In7–In20": 3.31, "In7–In4": 3.71, "In20–In23": 4.19, "In20–In4": 4.25, "In7–In23": 4.62, "In23–In4": 5.11}, "new_bonds_angstrom": {"In1–O141": 2.29, "In7–O190": 2.42}, "broken_bonds_angstrom": {"O141–Hf219": 3.02, "O167–Hf197": 2.89}, "largest_move_of_a_host_atom_angstrom": {"within 5 Å": 0.61, "beyond": 0.82}, "localised_orbitals": [{"eV": -0.26, "spin": "both", "filling": 1.0, "share_on_the_near_atoms": 0.5, "largest_shares": {"In20": 0.12, "In7": 0.08, "P15": 0.08, "P28": 0.04}}, {"eV": 1.67, "spin": "both", "filling": 0.0, "share_on_the_near_atoms": 0.67, "largest_shares": {"In7": 0.19, "In20": 0.11, "In23": 0.09, "P15": 0.06}}, {"eV": 1.91, "spin": "both", "filling": 0.0, "share_on_the_near_atoms": 0.43, "largest_shares": {"In4": 0.15, "P9": 0.05, "O101": 0.04, "O190": 0.04}}, {"eV": 2.07, "spin": "both", "filling": 0.0, "share_on_the_near_atoms": 0.67, "largest_shares": {"In23": 0.26, "P13": 0.08, "In20": 0.08, "P31": 0.05}}], "included_correction_for_periodic_images_eV": 0.02, "near_atoms_angstrom": {"In20": [-0.89, 1.29, 1.33], "In7": [1.02, 1.63, -1.36], "In4": [-1.31, -1.14, -2.14], "O190": [0.76, -0.4, -2.65], "In23": [2.03, -1.69, 1.69], "P9": [-2.48, -2.63, -0.07], "O102": [-0.16, 3.35, -1.85], "O101": [-3.01, 0.03, -2.46], "P27": [-2.56, 0.06, 2.97], "P11": [-2.82, 2.77, 0.43], "P15": [2.96, 2.91, -0.05], "P26": [0.28, -2.85, 3.08], "P28": [0.23, 2.95, 3.02], "O108": [-0.91, -3.02, -2.97], "O111": [1.48, 2.18, -3.46], "P31": [3.23, 0.06, 3.02], "P13": [3.24, -3.04, -0.08], "O154": [-1.33, -0.62, -4.3], "O134": [1.84, -3.62, -3.44], "Hf130": [-1.08, -2.58, -5.15], "Hf205": [-1.42, -4.98, -2.9], "In1": [-4.15, -4.29, -1.11], "O106": [-1.9, 4.88, -3.75], "O120": [1.96, 4.44, -4.61], "O109": [0.43, -5.84, -3.25], "Hf184": [-3.85, 4.75, -2.87], "O141": [-3.51, -4.84, -3.23], "O167": [-1.38, -4.62, -4.87], "O116": [-0.55, 4.29, -5.83], "Hf143": [-4.67, -3.53, -4.36], "O121": [0.65, -3.7, -6.27], "Hf197": [1.43, -5.26, -5.12], "O182": [-4.26, 4.52, -4.76], "O122": [3.33, -5.0, -5.18], "Hf219": [-2.51, 5.58, -5.71], "O147": [-2.86, 4.0, -6.98], "O175": [-3.9, -4.86, -6.23], "O193": [1.75, 5.7, -7.0], "O114": [-1.26, -5.56, -7.24]}}, "change of HSE06's formation energy in a cell of twice the area, eV": 0.06, "higher_forms_without_the_electronic_search": {"HSE06": [{"eV_higher": 0.04, "net_spin_moment_mu_B": 0, "new_bonds_angstrom": {"In1–O141": 2.28, "In7–O190": 2.28}, "broken_bonds_angstrom": {"O141–Hf219": 3.05, "O167–Hf197": 2.92}}]}}, {"charge": "0", "formation_energy_eV": {"HSE06": 2.71, "HISS": 3.04, "r²SCAN": 2.7}, "in_HSE06": {"net_spin_moment_mu_B": 1, "atoms": [{"atom": "In7", "bonds_angstrom": {"O102": 2.158, "O111": 2.174, "P15": 2.683}, "bond_angles_degrees": [74.0, 99.8, 108.3], "iao_charge": 0.63, "iao_charge_in_the_clean_stack": 0.8}, {"atom": "In20", "bonds_angstrom": {"P27": 2.6, "P28": 2.61, "P11": 2.66, "In23": 3.172}, "bond_angles_degrees": [89.3, 95.4, 103.3, 103.6, 105.9, 153.1], "iao_charge": 0.15, "iao_charge_in_the_clean_stack": 0.31}, {"atom": "In23", "bonds_angstrom": {"P31": 2.573, "P26": 2.579, "P13": 2.772, "In20": 3.172}, "bond_angles_degrees": [97.0, 97.7, 101.6, 101.7, 105.4, 148.4], "iao_charge": 0.22, "iao_charge_in_the_clean_stack": 0.35}, {"atom": "In4", "bonds_angstrom": {"O101": 2.084, "O108": 2.1, "O190": 2.218, "O154": 2.231, "P9": 2.827}, "iao_charge": 1.02, "iao_charge_in_the_clean_stack": 0.95}, {"atom": "In5", "bonds_angstrom": {"O103": 2.064, "O134": 2.111, "P10": 2.601, "P13": 2.644}, "bond_angles_degrees": [94.1, 94.7, 104.4, 110.0, 114.4, 137.7], "iao_charge": 0.79, "iao_charge_in_the_clean_stack": 0.82}, {"atom": "O109", "bonds_angstrom": {"Hf205": 2.049, "Hf197": 2.13, "Hf169": 2.191}, "bond_angles_degrees": [98.8, 110.1, 121.4], "iao_charge": -0.78, "iao_charge_in_the_clean_stack": -0.79}, {"atom": "O141", "bonds_angstrom": {"Hf143": 2.088, "Hf205": 2.141, "In1": 2.245, "Hf184": 2.309}, "bond_angles_degrees": [91.1, 95.1, 98.5, 101.4, 129.9, 132.1], "iao_charge": -0.81, "iao_charge_in_the_clean_stack": -0.78}, {"atom": "Hf219", "bonds_angstrom": {"O175": 1.965, "O147": 2.05, "O114": 2.088, "O167": 2.124, "O106": 2.17, "O182": 2.274, "O116": 2.378}, "iao_charge": 1.52, "iao_charge_in_the_clean_stack": 1.54}], "distances_across_the_defect_angstrom": {"In20–In23": 3.17, "In7–In20": 3.68, "In7–In4": 3.87, "In7–In23": 4.16, "In20–In4": 4.46, "In23–In4": 4.64}, "new_bonds_angstrom": {"In1–O141": 2.24, "In20–In23": 3.17}, "broken_bonds_angstrom": {"In5–O109": 2.74, "O141–Hf219": 3.19, "Hf143–O175": 2.9, "O167–Hf197": 3.15}, "largest_move_of_a_host_atom_angstrom": {"within 5 Å": 0.64, "beyond": 1.04}, "hirshfeld_spins": {"In7": 0.37, "P15": 0.12, "In23": 0.07, "O190": 0.06}, "hyperfine_couplings_MHz": [{"atom": "In7", "isotope": "In-115", "isotropic": 6308.0, "principal_values": [6237.9, 6251.9, 6434.2]}, {"atom": "In23", "isotope": "In-115", "isotropic": 657.9, "principal_values": [635.8, 641.4, 696.4]}, {"atom": "P15", "isotope": "P-31", "isotropic": 410.8, "principal_values": [368.5, 370.9, 493.0]}, {"atom": "O190", "isotope": "O-17", "isotropic": -63.8, "principal_values": [-81.7, -55.3, -54.4]}], "localised_orbitals": [{"eV": -0.18, "spin": "down", "filling": 1.0, "share_on_the_near_atoms": 0.49, "largest_shares": {"In20": 0.11, "In23": 0.07, "P28": 0.06, "P27": 0.05}}, {"eV": 0.66, "spin": "up", "filling": 1.0, "share_on_the_near_atoms": 0.78, "largest_shares": {"In7": 0.28, "P15": 0.11, "In23": 0.08, "In20": 0.06}}, {"eV": 1.57, "spin": "down", "filling": 0.0, "share_on_the_near_atoms": 0.76, "largest_shares": {"In7": 0.29, "P15": 0.1, "In23": 0.07, "O190": 0.06}}, {"eV": 2.0, "spin": "up", "filling": 0.0, "share_on_the_near_atoms": 0.48, "largest_shares": {"In4": 0.11, "In20": 0.06, "In23": 0.06, "P9": 0.04}}, {"eV": 2.03, "spin": "down", "filling": 0.0, "share_on_the_near_atoms": 0.4, "largest_shares": {"In4": 0.11, "In20": 0.04, "P9": 0.04, "In23": 0.03}}], "included_correction_for_periodic_images_eV": -0.01, "near_atoms_angstrom": {"In20": [-0.79, 1.09, 1.63], "In23": [1.45, -1.14, 1.56], "In7": [1.17, 1.74, -1.42], "In4": [-1.27, -1.16, -2.19], "O190": [0.76, -0.51, -2.78], "P9": [-2.44, -2.6, -0.05], "P11": [-2.63, 2.65, 0.5], "O101": [-2.97, 0.02, -2.46], "O102": [-0.1, 3.42, -1.89], "P27": [-2.65, 0.03, 3.11], "P13": [3.06, -2.83, 0.05], "P26": [0.28, -2.82, 3.13], "P15": [3.06, 3.0, 0.02], "P28": [0.27, 2.99, 3.08], "O108": [-0.88, -3.05, -3.01], "P31": [3.19, 0.06, 3.03], "O111": [1.51, 2.18, -3.52], "O154": [-1.34, -0.64, -4.36], "In5": [2.06, -4.66, -1.57], "O134": [1.9, -3.68, -3.43], "Hf169": [0.12, 3.84, -3.85], "P10": [0.46, -5.65, 0.23], "Hf205": [-1.44, -5.0, -2.95], "In1": [-4.13, -4.27, -1.01], "O106": [-1.94, 4.87, -3.79], "Hf184": [-3.84, 4.74, -2.85], "O141": [-3.56, -4.8, -3.12], "O109": [0.38, -5.85, -3.37], "O167": [-1.57, -4.59, -4.9], "Hf143": [-4.76, -3.41, -4.11], "O116": [-0.56, 4.24, -5.87], "O103": [3.55, -5.95, -2.18], "Hf197": [1.5, -5.26, -5.08], "O182": [-4.3, 4.51, -4.74], "Hf219": [-2.54, 5.54, -5.76], "O147": [-2.86, 3.94, -7.0], "O175": [-3.93, -5.03, -6.38], "O114": [-1.24, -5.59, -7.24]}}, "change of HSE06's formation energy in a cell of twice the area, eV": 0.12, "higher_forms_without_the_electronic_search": {"r²SCAN": [{"eV_higher": 0.43, "net_spin_moment_mu_B": 1, "new_bonds_angstrom": {"In2–In7": 2.96, "In2–O106": 2.3, "In4–O102": 2.22, "In7–O190": 2.35, "P10–Hf205": 3.2, "In20–O102": 2.18}, "broken_bonds_angstrom": {"In2–O102": 3.67, "In2–O105": 3.04, "O102–Hf169": 5.1, "O106–Hf219": 2.96}}]}}, {"charge": "−1", "formation_energy_eV": {"HSE06": 3.9, "HISS": 4.49, "r²SCAN": 3.63}, "in_HSE06": {"net_spin_moment_mu_B": 0, "atoms": [{"atom": "In7", "bonds_angstrom": {"O102": 2.211, "O111": 2.317, "P15": 2.867}, "bond_angles_degrees": [71.7, 94.9, 98.2], "iao_charge": 0.44, "iao_charge_in_the_clean_stack": 0.8}, {"atom": "In20", "bonds_angstrom": {"P28": 2.627, "P27": 2.641, "P11": 2.709, "In23": 3.021}, "bond_angles_degrees": [86.1, 92.8, 103.3, 104.0, 104.7, 157.2], "iao_charge": 0.15, "iao_charge_in_the_clean_stack": 0.31}, {"atom": "In23", "bonds_angstrom": {"P26": 2.573, "P31": 2.577, "P13": 2.814, "In20": 3.021}, "bond_angles_degrees": [99.5, 99.8, 100.8, 101.0, 107.2, 145.0], "iao_charge": 0.2, "iao_charge_in_the_clean_stack": 0.35}, {"atom": "In4", "bonds_angstrom": {"O101": 2.095, "O108": 2.123, "O190": 2.2, "O154": 2.247, "P9": 2.845}, "iao_charge": 1.0, "iao_charge_in_the_clean_stack": 0.95}, {"atom": "In5", "bonds_angstrom": {"O103": 2.055, "O134": 2.117, "P10": 2.601, "P13": 2.634}, "bond_angles_degrees": [93.3, 94.3, 106.2, 111.6, 114.1, 136.8], "iao_charge": 0.79, "iao_charge_in_the_clean_stack": 0.82}, {"atom": "O109", "bonds_angstrom": {"Hf205": 2.04, "Hf197": 2.098, "Hf169": 2.195}, "bond_angles_degrees": [99.9, 110.8, 123.8], "iao_charge": -0.77, "iao_charge_in_the_clean_stack": -0.79}, {"atom": "O141", "bonds_angstrom": {"Hf143": 2.082, "Hf205": 2.149, "In1": 2.242, "Hf184": 2.317}, "bond_angles_degrees": [90.6, 95.7, 98.4, 101.2, 130.7, 131.6], "iao_charge": -0.81, "iao_charge_in_the_clean_stack": -0.78}, {"atom": "Hf219", "bonds_angstrom": {"O175": 1.961, "O147": 2.051, "O114": 2.092, "O167": 2.12, "O106": 2.146, "O182": 2.287, "O116": 2.383}, "iao_charge": 1.52, "iao_charge_in_the_clean_stack": 1.54}], "distances_across_the_defect_angstrom": {"In20–In23": 3.02, "In7–In20": 3.39, "In7–In4": 3.62, "In7–In23": 4.13, "In20–In4": 4.39, "In23–In4": 4.67}, "new_bonds_angstrom": {"In1–O141": 2.24, "In20–In23": 3.02}, "broken_bonds_angstrom": {"In5–O109": 2.84, "O141–Hf219": 3.22, "Hf143–O175": 2.98, "O167–Hf197": 3.22}, "largest_move_of_a_host_atom_angstrom": {"within 5 Å": 0.77, "beyond": 1.21}, "localised_orbitals": [{"eV": 0.83, "spin": "both", "filling": 1.0, "share_on_the_near_atoms": 0.76, "largest_shares": {"In7": 0.26, "In23": 0.09, "P15": 0.08, "In20": 0.07}}, {"eV": 2.4, "spin": "both", "filling": 0.0, "share_on_the_near_atoms": 0.59, "largest_shares": {"In23": 0.15, "In20": 0.12, "P13": 0.06, "In4": 0.05}}], "included_correction_for_periodic_images_eV": 0.06, "near_atoms_angstrom": {"In20": [-0.68, 1.05, 1.59], "In7": [0.89, 1.67, -1.34], "In23": [1.42, -1.12, 1.65], "In4": [-1.25, -1.12, -2.18], "O190": [0.78, -0.58, -2.85], "P9": [-2.41, -2.58, -0.03], "P11": [-2.59, 2.65, 0.52], "O101": [-2.97, 0.03, -2.47], "O102": [-0.14, 3.54, -1.93], "P27": [-2.61, 0.06, 3.1], "P13": [3.06, -2.79, 0.08], "P28": [0.32, 2.99, 3.04], "P26": [0.29, -2.85, 3.18], "P15": [3.07, 3.0, -0.04], "O108": [-0.9, -3.04, -3.03], "O111": [1.47, 2.17, -3.53], "P31": [3.23, 0.07, 3.05], "O154": [-1.35, -0.63, -4.37], "In5": [2.09, -4.61, -1.54], "O134": [1.89, -3.69, -3.43], "Hf169": [0.12, 3.84, -3.86], "P10": [0.49, -5.63, 0.24], "Hf205": [-1.45, -4.99, -2.97], "In1": [-4.11, -4.25, -0.99], "O106": [-1.97, 4.89, -3.81], "O141": [-3.59, -4.78, -3.1], "Hf184": [-3.85, 4.74, -2.84], "O109": [0.35, -5.83, -3.44], "O167": [-1.63, -4.57, -4.91], "Hf143": [-4.78, -3.38, -4.07], "O103": [3.54, -5.91, -2.19], "O116": [-0.57, 4.24, -5.88], "Hf197": [1.51, -5.26, -5.08], "O182": [-4.33, 4.52, -4.74], "Hf219": [-2.56, 5.54, -5.77], "O147": [-2.88, 3.94, -7.01], "O175": [-3.96, -5.05, -6.41], "O114": [-1.25, -5.58, -7.25]}}, "change of HSE06's formation energy in a cell of twice the area, eV": 0.09, "higher_forms_without_the_electronic_search": {"r²SCAN": [{"eV_higher": 0.17, "net_spin_moment_mu_B": 0, "new_bonds_angstrom": {"In2–O106": 2.31, "In7–In23": 3.12, "In20–In23": 3.04}, "broken_bonds_angstrom": {"In2–O105": 2.56, "P13–In23": 3.06, "O106–Hf219": 3.05}}, {"eV_higher": 0.49, "net_spin_moment_mu_B": 0, "new_bonds_angstrom": {"In7–In20": 2.88, "In7–In23": 3.16}, "broken_bonds_angstrom": {"In7–O111": 3.22}}, {"eV_higher": 0.86, "net_spin_moment_mu_B": 0, "new_bonds_angstrom": {"In1–O101": 2.16, "In1–O141": 2.38, "In1–O171": 2.3, "In3–In4": 3.08, "P9–O101": 1.64, "In20–In23": 3.07, "O101–Hf205": 2.33}, "broken_bonds_angstrom": {"In1–P9": 3.43, "In3–O101": 4.84, "In4–O101": 3.24, "O101–Hf185": 5.28}}]}}, {"charge": "−2", "formation_energy_eV": {"HSE06": 5.71, "HISS": 6.66, "r²SCAN": 5.06}, "in_HSE06": {"net_spin_moment_mu_B": 1, "atoms": [{"atom": "In7", "bonds_angstrom": {"O102": 2.181, "O111": 2.393, "P15": 2.811}, "bond_angles_degrees": [72.1, 91.0, 96.0], "iao_charge": 0.48, "iao_charge_in_the_clean_stack": 0.8}, {"atom": "In20", "bonds_angstrom": {"P28": 2.643, "P27": 2.659, "P11": 2.746, "In23": 3.073}, "bond_angles_degrees": [87.1, 93.3, 100.7, 101.8, 106.4, 156.2], "iao_charge": 0.16, "iao_charge_in_the_clean_stack": 0.31}, {"atom": "In23", "bonds_angstrom": {"P26": 2.594, "P31": 2.615, "In20": 3.073}, "bond_angles_degrees": [98.2, 101.1, 103.0], "iao_charge": 0.2, "iao_charge_in_the_clean_stack": 0.35}, {"atom": "In4", "bonds_angstrom": {"O101": 2.183, "O108": 2.222, "O154": 2.339, "O190": 2.388}, "bond_angles_degrees": [67.8, 70.5, 74.8, 86.8, 111.5, 127.6], "iao_charge": 0.69, "iao_charge_in_the_clean_stack": 0.95}, {"atom": "In6", "bonds_angstrom": {"H110": 1.737, "O103": 2.198, "P14": 2.538, "P15": 2.552}, "bond_angles_degrees": [93.6, 101.0, 109.1, 113.5, 120.3, 120.7], "iao_charge": 0.49, "iao_charge_in_the_clean_stack": 0.56}, {"atom": "O171", "bonds_angstrom": {"Hf184": 1.988, "Hf218": 2.046}, "bond_angles_degrees": [124.9], "iao_charge": -0.78, "iao_charge_in_the_clean_stack": -0.78}], "distances_across_the_defect_angstrom": {"In20–In23": 3.07, "In7–In4": 3.24, "In7–In20": 3.33, "In7–In23": 4.05, "In20–In4": 4.09, "In23–In4": 4.31}, "new_bonds_angstrom": {"In20–In23": 3.07}, "broken_bonds_angstrom": {"In6–O171": 2.75}, "largest_move_of_a_host_atom_angstrom": {"within 5 Å": 0.64, "beyond": 0.25}, "hirshfeld_spins": {"In4": 0.31, "In7": 0.07, "In23": 0.05, "In20": 0.05}, "hyperfine_couplings_MHz": [{"atom": "In4", "isotope": "In-115", "isotropic": 5717.0, "principal_values": [5670.9, 5675.0, 5805.1]}, {"atom": "In7", "isotope": "In-115", "isotropic": 1203.5, "principal_values": [1176.9, 1198.3, 1235.4]}, {"atom": "In23", "isotope": "In-115", "isotropic": 526.7, "principal_values": [514.0, 519.2, 546.8]}, {"atom": "P9", "isotope": "P-31", "isotropic": 499.6, "principal_values": [487.5, 501.3, 509.9]}], "localised_orbitals": [{"eV": 0.68, "spin": "up", "filling": 1.0, "share_on_the_near_atoms": 0.8, "largest_shares": {"In7": 0.14, "In4": 0.13, "In23": 0.1, "In20": 0.07}}, {"eV": 0.82, "spin": "down", "filling": 1.0, "share_on_the_near_atoms": 0.81, "largest_shares": {"In7": 0.21, "In23": 0.1, "In4": 0.08, "In20": 0.07}}, {"eV": 1.47, "spin": "up", "filling": 1.0, "share_on_the_near_atoms": 0.69, "largest_shares": {"In4": 0.21, "In7": 0.12, "P9": 0.06, "P15": 0.05}}, {"eV": 2.1, "spin": "down", "filling": 0.0, "share_on_the_near_atoms": 0.52, "largest_shares": {"In4": 0.14, "In23": 0.07, "In20": 0.06, "In7": 0.04}}, {"eV": 2.19, "spin": "up", "filling": 0.0, "share_on_the_near_atoms": 0.59, "largest_shares": {"In23": 0.15, "In20": 0.12, "P13": 0.07, "In7": 0.05}}, {"eV": 2.25, "spin": "down", "filling": 0.0, "share_on_the_near_atoms": 0.41, "largest_shares": {"In23": 0.12, "In20": 0.08, "P13": 0.05, "P11": 0.03}}], "included_correction_for_periodic_images_eV": 0.17, "near_atoms_angstrom": {"In20": [-0.82, 1.03, 1.54], "In7": [0.76, 1.56, -1.34], "In23": [1.27, -1.23, 1.55], "In4": [-1.15, -0.97, -2.0], "O190": [0.99, -0.49, -2.93], "P9": [-2.66, -2.75, 0.04], "P11": [-2.75, 2.66, 0.47], "O102": [-0.14, 3.48, -1.85], "O101": [-3.06, -0.02, -2.5], "P15": [2.78, 2.85, 0.14], "P27": [-2.73, 0.0, 3.08], "P13": [3.03, -2.92, -0.04], "P28": [0.12, 2.92, 3.13], "O108": [-0.97, -2.98, -2.94], "P26": [0.17, -2.93, 3.17], "P31": [3.07, -0.06, 3.06], "O111": [1.58, 2.22, -3.49], "O154": [-1.26, -0.58, -4.31], "In6": [4.54, 4.37, -0.92], "H110": [5.42, 3.04, -1.62], "Hf184": [-3.81, 4.81, -2.91], "O103": [3.53, 5.84, -2.21], "P14": [-5.85, 5.88, 0.53], "O171": [-5.54, 5.73, -2.56], "Hf218": [4.69, 5.77, -3.86]}}, "change of HSE06's formation energy in a cell of twice the area, eV": -0.06, "higher_forms_without_the_electronic_search": {"r²SCAN": [{"eV_higher": 0.11, "net_spin_moment_mu_B": 1, "new_bonds_angstrom": {"In7–In23": 3.11, "In20–In23": 2.88}, "broken_bonds_angstrom": {"P13–In23": 3.52}}, {"eV_higher": 0.37, "net_spin_moment_mu_B": 1, "new_bonds_angstrom": {"In7–In20": 2.87, "In7–In23": 3.14}, "broken_bonds_angstrom": {"In7–O111": 3.26}}]}}, {"charge": "−3", "formation_energy_eV": {"HSE06": 7.29, "HISS": 8.34, "r²SCAN": 6.39}, "in_HSE06": {"net_spin_moment_mu_B": 0, "atoms": [{"atom": "In7", "bonds_angstrom": {"O102": 2.192, "O111": 2.212, "P15": 2.607, "In23": 2.812}, "bond_angles_degrees": [74.9, 97.3, 107.3, 110.7, 114.8, 136.5], "iao_charge": 0.58, "iao_charge_in_the_clean_stack": 0.8}, {"atom": "In20", "bonds_angstrom": {"P27": 2.532, "P28": 2.564, "P11": 2.615, "In23": 2.779}, "bond_angles_degrees": [100.6, 104.4, 106.6, 112.5, 114.2, 116.7], "iao_charge": 0.14, "iao_charge_in_the_clean_stack": 0.31}, {"atom": "In23", "bonds_angstrom": {"In20": 2.779, "In4": 2.799, "In7": 2.812}, "bond_angles_degrees": [91.8, 99.4, 113.6], "iao_charge": 0.01, "iao_charge_in_the_clean_stack": 0.35}, {"atom": "In4", "bonds_angstrom": {"O108": 2.138, "O101": 2.177, "O154": 2.392, "In23": 2.799}, "bond_angles_degrees": [69.7, 75.0, 114.9, 115.6, 128.2, 134.0], "iao_charge": 0.73, "iao_charge_in_the_clean_stack": 0.95}, {"atom": "P13", "bonds_angstrom": {"In8": 2.551, "In22": 2.562, "In5": 2.58}, "bond_angles_degrees": [98.4, 105.5, 107.7], "iao_charge": -0.43, "iao_charge_in_the_clean_stack": -0.38}, {"atom": "P26", "bonds_angstrom": {"In36": 2.515, "In18": 2.517, "In37": 2.528}, "bond_angles_degrees": [101.2, 101.4, 103.1], "iao_charge": -0.36, "iao_charge_in_the_clean_stack": -0.32}, {"atom": "P31", "bonds_angstrom": {"In39": 2.535, "In40": 2.538, "In24": 2.538}, "bond_angles_degrees": [100.8, 103.3, 103.4], "iao_charge": -0.36, "iao_charge_in_the_clean_stack": -0.32}], "distances_across_the_defect_angstrom": {"In20–In23": 2.78, "In23–In4": 2.8, "In7–In23": 2.81, "In7–In4": 4.03, "In7–In20": 4.27, "In20–In4": 4.67}, "new_bonds_angstrom": {"In4–In23": 2.8, "In7–In23": 2.81, "In20–In23": 2.78}, "broken_bonds_angstrom": {"P13–In23": 3.97, "In23–P26": 3.59, "In23–P31": 3.68}, "largest_move_of_a_host_atom_angstrom": {"within 5 Å": 2.21, "beyond": 0.28}, "localised_orbitals": [{"eV": 0.76, "spin": "both", "filling": 1.0, "share_on_the_near_atoms": 0.73, "largest_shares": {"In23": 0.18, "In20": 0.15, "In4": 0.1, "P28": 0.05}}, {"eV": 0.99, "spin": "both", "filling": 1.0, "share_on_the_near_atoms": 0.75, "largest_shares": {"In7": 0.19, "In23": 0.16, "P15": 0.13, "In4": 0.08}}, {"eV": 2.6, "spin": "both", "filling": 0.0, "share_on_the_near_atoms": 0.7, "largest_shares": {"In23": 0.32, "In4": 0.07, "In20": 0.06}}], "included_correction_for_periodic_images_eV": 0.41, "near_atoms_angstrom": {"In23": [0.23, -0.24, 0.27], "In4": [-1.2, -1.21, -1.94], "In7": [1.45, 1.77, -1.28], "In20": [-1.29, 1.36, 1.96], "O190": [1.07, -0.58, -3.0], "O102": [0.01, 3.36, -1.76], "P9": [-2.75, -2.7, 0.13], "O101": [-2.99, -0.09, -2.47], "P26": [0.23, -2.59, 2.98], "P11": [-2.88, 2.77, 0.43], "P31": [2.8, -0.09, 2.89], "P13": [3.09, -2.95, -0.2], "P15": [2.97, 3.16, 0.31], "O108": [-0.99, -3.09, -2.92], "O111": [1.74, 2.17, -3.44], "P27": [-2.99, 0.03, 3.29], "O154": [-1.19, -0.69, -4.28], "P28": [0.06, 3.11, 3.25], "In18": [-1.32, -4.11, 1.7], "In24": [4.36, 1.45, 1.6], "In36": [-1.37, -1.47, 4.56], "In39": [1.63, 1.49, 4.5], "In5": [2.03, -4.75, -1.71], "In8": [5.12, -2.0, -1.43], "In22": [4.33, -4.23, 1.64], "In37": [1.43, -4.18, 4.53], "In40": [4.36, -1.31, 4.48]}}, "change of HSE06's formation energy in a cell of twice the area, eV": 0.23, "higher_forms_without_the_electronic_search": {"HSE06": [{"eV_higher": 0.12, "net_spin_moment_mu_B": 0, "new_bonds_angstrom": {"In4–P9": 2.59, "In4–In23": 2.81, "In7–In23": 2.77, "In23–O190": 2.32}, "broken_bonds_angstrom": {"In4–O154": 2.96, "In4–O190": 3.23, "In23–P26": 4.16, "In23–P31": 4.07}}], "r²SCAN": [{"eV_higher": 0.11, "net_spin_moment_mu_B": 0, "new_bonds_angstrom": {"In4–P9": 2.61, "In4–In23": 2.81, "In7–In23": 2.77, "In23–O190": 2.32}, "broken_bonds_angstrom": {"In4–O154": 2.88, "In4–O190": 3.19, "In23–P26": 4.13, "In23–P31": 4.04}}]}}, {"charge": "−4", "formation_energy_eV": {"HSE06": 9.52, "HISS": 10.96, "r²SCAN": 8.3}, "in_HSE06": {"net_spin_moment_mu_B": 1, "atoms": [{"atom": "In7", "bonds_angstrom": {"O102": 2.222, "O111": 2.318, "P15": 2.692, "In23": 2.897}, "bond_angles_degrees": [72.9, 93.2, 103.3, 107.9, 126.4, 142.1], "iao_charge": 0.51, "iao_charge_in_the_clean_stack": 0.8}, {"atom": "In20", "bonds_angstrom": {"P27": 2.589, "P28": 2.623, "P11": 2.645, "In23": 2.852}, "bond_angles_degrees": [96.8, 100.4, 108.8, 111.4, 115.4, 122.0], "iao_charge": 0.11, "iao_charge_in_the_clean_stack": 0.31}, {"atom": "In23", "bonds_angstrom": {"In20": 2.852, "In4": 2.885, "In7": 2.897}, "bond_angles_degrees": [80.7, 85.5, 97.3], "iao_charge": -0.14, "iao_charge_in_the_clean_stack": 0.35}, {"atom": "In4", "bonds_angstrom": {"O101": 2.209, "O108": 2.225, "In23": 2.885}, "bond_angles_degrees": [110.0, 119.6, 129.5], "iao_charge": 0.63, "iao_charge_in_the_clean_stack": 0.95}, {"atom": "P13", "bonds_angstrom": {"In8": 2.544, "In22": 2.559, "In5": 2.58}, "bond_angles_degrees": [99.5, 105.9, 108.8], "iao_charge": -0.42, "iao_charge_in_the_clean_stack": -0.38}, {"atom": "P26", "bonds_angstrom": {"In36": 2.513, "In37": 2.519, "In18": 2.521}, "bond_angles_degrees": [101.1, 102.6, 103.5], "iao_charge": -0.34, "iao_charge_in_the_clean_stack": -0.32}, {"atom": "P31", "bonds_angstrom": {"In40": 2.529, "In39": 2.535, "In24": 2.543}, "bond_angles_degrees": [101.9, 102.7, 104.2], "iao_charge": -0.34, "iao_charge_in_the_clean_stack": -0.32}], "distances_across_the_defect_angstrom": {"In20–In23": 2.85, "In23–In4": 2.88, "In7–In23": 2.9, "In7–In4": 3.74, "In7–In20": 3.9, "In20–In4": 4.31}, "new_bonds_angstrom": {"In4–In23": 2.88, "In7–In23": 2.9, "In20–In23": 2.85}, "broken_bonds_angstrom": {"P13–In23": 3.57, "In23–P26": 3.29, "In23–P31": 3.42}, "largest_move_of_a_host_atom_angstrom": {"within 5 Å": 1.73, "beyond": 0.32}, "hirshfeld_spins": {"In23": 0.33, "In4": 0.1, "In20": 0.08, "In7": 0.06}, "hyperfine_couplings_MHz": [{"atom": "In23", "isotope": "In-115", "isotropic": 4577.3, "principal_values": [4505.3, 4529.2, 4697.5]}, {"atom": "In4", "isotope": "In-115", "isotropic": 1519.0, "principal_values": [1497.9, 1510.8, 1548.3]}, {"atom": "In20", "isotope": "In-115", "isotropic": 902.0, "principal_values": [875.8, 885.4, 944.9]}, {"atom": "P13", "isotope": "P-31", "isotropic": 251.2, "principal_values": [235.2, 238.6, 279.7]}], "localised_orbitals": [{"eV": 1.2, "spin": "down", "filling": 1.0, "share_on_the_near_atoms": 0.79, "largest_shares": {"In20": 0.17, "In23": 0.14, "In4": 0.14, "P28": 0.05}}, {"eV": 1.32, "spin": "up", "filling": 1.0, "share_on_the_near_atoms": 0.74, "largest_shares": {"In7": 0.22, "P15": 0.14, "In23": 0.13, "In4": 0.07}}, {"eV": 1.4, "spin": "down", "filling": 1.0, "share_on_the_near_atoms": 0.74, "largest_shares": {"In7": 0.22, "P15": 0.13, "In23": 0.13, "In4": 0.07}}, {"eV": 1.98, "spin": "up", "filling": 1.0, "share_on_the_near_atoms": 0.76, "largest_shares": {"In23": 0.28, "In4": 0.09, "In20": 0.07, "P13": 0.07}}, {"eV": 2.72, "spin": "down", "filling": 0.0, "share_on_the_near_atoms": 0.58, "largest_shares": {"In23": 0.21, "In4": 0.07, "In20": 0.07, "In7": 0.04}}], "included_correction_for_periodic_images_eV": 0.74, "near_atoms_angstrom": {"In23": [0.52, -0.6, 0.43], "In7": [1.26, 1.63, -1.26], "In4": [-1.21, -1.13, -1.82], "In20": [-1.18, 1.26, 1.76], "O190": [1.07, -0.56, -3.01], "O102": [-0.02, 3.37, -1.77], "P9": [-2.76, -2.73, 0.15], "O101": [-3.03, -0.07, -2.48], "P26": [0.24, -2.62, 3.01], "P11": [-2.89, 2.79, 0.44], "P31": [2.81, -0.11, 2.92], "P15": [2.89, 3.09, 0.3], "P13": [3.12, -2.96, -0.19], "O108": [-1.01, -3.06, -2.92], "P27": [-2.94, 0.05, 3.23], "O111": [1.71, 2.18, -3.47], "P28": [0.04, 3.07, 3.22], "In18": [-1.32, -4.12, 1.71], "In24": [4.34, 1.43, 1.6], "In36": [-1.37, -1.46, 4.55], "In39": [1.61, 1.48, 4.48], "In5": [2.03, -4.75, -1.7], "In8": [5.13, -1.98, -1.42], "In22": [4.35, -4.25, 1.65], "In37": [1.43, -4.22, 4.56], "In40": [4.37, -1.32, 4.5]}}, "change of HSE06's formation energy in a cell of twice the area, eV": 0.16}], "to_add_to_HSE06's_formation_energies_eV": {"with P from InP that is in equilibrium with the element In": -0.67}, "agreement_of_the_functionals": {"formation_energies_of_one_sign": "8 of 8"}, "run_times": ["r²SCAN relaxation in our DFT code, 34 runs (220 to 221 atoms): 172 to 3,059 s each on 16 vCPUs (AMD EPYC, AMD EPYC 9755, Intel Xeon, Intel Xeon 6975P-C).", "search of the defect's forms with the learned potential PET-MAD, 2 runs (220 atoms): 213 to 322 s each on 16 vCPUs (AMD EPYC, Intel Xeon).", "r²SCAN single point with a search for lower states in our DFT code (221 atoms): 195 s on 32 vCPUs (AMD EPYC).", "r²SCAN rough single points on the proposed forms in our DFT code, 6 runs (220 atoms): 56 to 282 s each on 16 vCPUs (AMD EPYC 9755, Intel Xeon, Intel Xeon 6975P-C).", "relaxations with a learned potential, and not DFT, 16 runs (220 atoms): 6 to 22 s each on one shared H100.", "r²SCAN relaxation in our DFT code, 31 runs (220 to 221 atoms): 14 to 46 s each on one H100.", "r²SCAN single point with a search for lower states in our DFT code, 8 runs (220 atoms): 18 to 28 s each on one H100.", "HSE06 relaxation in our DFT code (221 atoms): 416 s on 32 vCPUs (AMD EPYC).", "HSE06 single point with a search for lower states in our DFT code (221 atoms): 71 s on one H200.", "HSE06 relaxation in our DFT code, 22 runs (220 to 442 atoms): 24 to 192 s each on one H100.", "HSE06 single point with a search for lower states in our DFT code, 20 runs (220 atoms): 58 to 93 s each on one H100.", "HISS single point with a search for lower states in our DFT code, 8 runs (220 atoms): 76 to 93 s each on one H100.", "HISS single point with a search for lower states in our DFT code (221 atoms): 102 s on one H200.", "TASK single point with a search for lower states in our DFT code, 8 runs (220 atoms): 18 to 29 s each on one H100.", "TASK single point with a search for lower states in our DFT code (221 atoms): 180 s on 32 vCPUs (AMD EPYC)."]}